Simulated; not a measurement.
{"formula": "CsLuW2O8", "space_group": "P2/c", "property": "Seebeck coefficient against doping and temperature", "of": {"carriers": "holes"}, "method": {"name": "Boltzmann equation at a constant relaxation time, on HSE06's bands with spin–orbit coupling, as our own script fitted them to its levels and r²SCAN's", "program": "The DFT code and BoltzTraP2 26.3.1", "known_error": "In our only tests with gaps over 1 eV in r²SCAN, on three oxides and TiCoSb, whose gaps reach 2.2 eV, it fell short of all 14 measured coefficients, typically by a third."}, "notes": ["BoltzTraP2 interpolated the bands from 108 k-points that symmetry leaves distinct, and misses further points near the edges by about 2 meV.", "Each mass is that of one parabolic band with as many holes and the same conductivity or Seebeck coefficient.", "While one sign of carrier conducts, the coefficient depends on how the relaxation time changes with energy, and not on its length. The second set of values has scattering in proportion to the density of states, which in doped crystals missed measurements by more, nearly always falling short, and sometimes had the wrong sign.", "Doping only moves the Fermi level in the static crystal's bands, which is crude at 10²¹ per cm³. Phonon drag and polarons are left out, and whether the crystal can be so doped or so heated isn't calculated.", "The remaining notes are on the crystal's structure and ground state.", "In a wide-gap oxide of Ti, V, Nb, Ta, Mo or W, the gap in r²SCAN is typically 0 to 15% below the measured edge of absorption, by our tests."], "caution": "Some of these results are doubtful; see the notes after them.", "structure": {"cell": {"a": 9.58, "b": 5.103, "c": 7.36, "beta": 95.17}, "sites": [["Cs", "2e", 0, 0.0868, 0.25], ["Lu", "2f", 0.5, 0.0211, 0.25], ["W", "4g", 0.3121, 0.482, 0.4987], ["O", "4g", 0.145, 0.3913, 0.9573], ["O", "4g", 0.2959, 0.183, 0.6224], ["O", "4g", 0.3346, 0.3442, 0.2662], ["O", "4g", 0.4496, 0.2535, 0.9754]], "relaxed_in": "r²SCAN", "starting_structure": "a measured one from the Crystallography Open Database"}, "values": {"net_doping_per_cm3": [1e+18, 1e+19, 1e+20, 1e+21], "seebeck_coefficient_microvolt_per_K": {"300 K": [751, 553, 354, 152], "600 K": [804, 606, 408, 209], "900 K": [836, 637, 439, 240]}, "seebeck_coefficient_with_scattering_by_density_of_states_microvolt_per_K": {"300 K": [748, 549, 350, 139], "600 K": [782, 583, 384, 182], "900 K": [811, 613, 414, 215]}, "seebeck_coefficient_by_axis_microvolt_per_K": {"best conducting": {"300 K": [767, 569, 370, 167], "600 K": [801, 602, 404, 200], "900 K": [815, 617, 418, 215]}, "second": {"300 K": [729, 531, 331, 125], "600 K": [811, 613, 415, 226], "900 K": [867, 669, 471, 277]}, "third": {"300 K": [723, 525, 326, 128], "600 K": [790, 592, 394, 200], "900 K": [840, 641, 443, 249]}}, "conductivity_over_relaxation_time_1e18_per_ohm_m_s": {"300 K": [0.0032, 0.032, 0.32, 3.2], "600 K": [0.0028, 0.028, 0.28, 2.7], "900 K": [0.0024, 0.024, 0.24, 2.3]}, "conductivity_over_relaxation_time_by_axis_1e18_per_ohm_m_s": {"best conducting": {"300 K": [0.0056, 0.056, 0.56, 6.0], "600 K": [0.0054, 0.054, 0.54, 5.3], "900 K": [0.0043, 0.043, 0.43, 4.1]}, "second": {"300 K": [0.0037, 0.037, 0.37, 3.3], "600 K": [0.003, 0.03, 0.3, 2.8], "900 K": [0.0028, 0.028, 0.28, 2.7]}, "third": {"300 K": [0.00022, 0.0022, 0.022, 0.19], "600 K": [0.00017, 0.0016, 0.016, 0.15], "900 K": [0.00014, 0.0014, 0.014, 0.13]}}, "fermi_level_below_the_valence_band_top_eV": {"300 K": [-0.18, -0.12, -0.06, 0.02], "600 K": [-0.39, -0.27, -0.15, -0.02], "900 K": [-0.62, -0.44, -0.26, -0.07]}, "conductivity_mass_in_electron_masses": {"300 K": [8.8, 8.8, 8.8, 8.9], "600 K": [9.9, 9.9, 9.9, 10], "900 K": [12, 12, 12, 12]}, "seebeck_mass_in_electron_masses": {"300 K": [7.4, 7.4, 7.3, 6.2], "600 K": [5.6, 5.6, 5.5, 5.2], "900 K": [4.7, 4.7, 4.7, 4.5]}, "highest_power_factor_over_relaxation_time_1e10_W_per_m_K2_s": {"300 K": 7.5, "600 K": 12, "900 K": 13}, "doping_at_that_power_factor_per_cm3": {"300 K": 7e+20, "600 K": 1e+21, "900 K": 1e+21}, "seebeck_coefficient_at_that_power_factor_microvolt_per_K": {"300 K": 179, "600 K": 209, "900 K": 240}, "gap_of_these_bands_eV": 4.91}, "ground_state": {"method": "r²SCAN", "program": "dft", "energy_above_hull_meV_per_atom": 0, "magnetic_order": "none"}, "notes_on_the_results": {"notes": ["The holes are so heavy that they may hop rather than move in bands, which the calculation assumes.", "The bands are r²SCAN's, corrected by a fit to HSE06's own levels at 48 k-points. Near the edges the fit misses a point that is left out of it by about 14 meV, on average.", "The bands have a gap of 4.91 eV, against a gap of 3.80 eV in r²SCAN with spin–orbit coupling.", "Within 0.3 eV of their top, the valence bands have maxima at the zone-boundary point k = (0.5, 0, 0) (one valley), at the zone-boundary point k = (0.5, 0, −0.5) (one valley, 0.08 eV lower), at the zone-boundary point k = (0.5, 0, 0) (one valley, 0.12 eV lower), at the zone-boundary point k = (0.5, 0, 0) (one valley, 0.21 eV lower) and further off at other points. Here k is in the reciprocal axes of the conventional cell. Near the valence band's top the fit misses one of HSE06's own levels by 51 meV, so a valley there may be only the fit's, and the holes' masses and coefficients may be well off. Valleys with a barrier of under 15 meV between them count as one.", "The values without an axis are for grains of all orientations side by side. In so low a symmetry the axes are the conductivity's principal ones, which are found anew at each doping and temperature. It can conduct under 5% as well along the third as it does at best, so the coefficient there is of little use.", "The highest power factor is sought among the dopings of 10¹⁷ to 10²¹ per cm³ that give the coefficient the carriers' own sign, and leave the Fermi level within 0.5 eV of the gap. At 600 and 900 K it is still rising at one of those limits."]}, "run_times": {"this_property": ["r²SCAN+SOC single point with band energies, 5 runs (24 atoms, 32 k-points): from 29 s (bands at 6 k-points) to 74 s (bands at 29 k-points) on 16 vCPUs (Intel Xeon), summing to 4.5 min.", "Gaussian-process model of a hybrid's correction to the bands, 4 runs: 1 to 2 s each on 4 vCPUs (Intel Xeon), summing to 6 s.", "HSE06+SOC single point with band energies, 6 runs (24 atoms, 12 k-points, light settings): from 1.8 min (bands at 6 k-points) to 2.9 min (bands at 9 k-points) on 32 vCPUs (Intel Xeon), summing to 14 min.", "BoltzTraP2, band interpolation and Boltzmann transport (24 atoms, 23 bands, 108 irreducible k-points): 4 s on 4 vCPUs (Intel Xeon).", "BoltzTraP2, band interpolation and search for valleys (24 atoms, 23 bands, 108 irreducible k-points): 2 s on 4 vCPUs (Intel Xeon).", "Together these used 8.5 vCPU-hours."]}}